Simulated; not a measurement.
{"formula": "MnIr3", "space_group": "Pmmm", "property": "altermagnetism and spin splitting", "method": {"name": "r²SCAN", "program": "dft", "known_error": "Its classing of a given order agreed with a second analysis for all 137 antiferromagnets in our tests, so it is as sure as the calculated order and structure."}, "notes": ["In the calculated order, spins are opposed in all of the Mn–Mn pairs at 2.72 Å and in none at 3.78 Å. The real crystal's pattern can be another.", "The values leave out spin–orbit coupling.", "The remaining notes are on the crystal's structure and ground state.", "r²SCAN can give a metal moments that are too large, or that the real one lacks, and can choose the wrong order."], "caution": "The crystal's structure or ground state is in some doubt; see the notes after the results.", "values": {"is_altermagnet": false, "largest_spin_moment_within_a_sphere_μB": 3.48}, "structure": {"cell": {"a": 2.722, "b": 3.785, "c": 5.419}, "sites": [["Mn", "1a", 0, 0, 0], ["Ir", "1c", 0, 0, 0.5], ["Ir", "2t", 0.5, 0.5, 0.2479]], "relaxed_in": "r²SCAN", "starting_structure": "a calculated one from the Alexandria database"}, "ground_state": {"method": "r²SCAN", "program": "dft", "energy_above_hull_meV_per_atom": 47, "magnetic_order": "antiferromagnetic"}, "notes_on_the_results": {"notes": ["It isn't an altermagnet, since a translation takes one spin's atoms to the other's, which makes the two spins' bands the same at every k-point. None of the orders that were searched is one.", "The remaining notes are on the crystal's structure and ground state.", "Another structure of this formula, one built by analogy with a form of FeIr₃, in space group I4/mmm, lies 31 meV per atom below the crystal."]}}